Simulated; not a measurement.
{"formula": "Sr8RhAgAu2", "space_group": "P2/m", "property": "plasma frequency and Fermi velocity", "method": {"name": "r²SCAN", "program": "The DFT code and BoltzTraP2 26.3.1", "known_error": "In our tests on 28 metals, its plasma frequencies missed the measured ones by 13% in the median and were mostly too high, most of all in the magnets Fe and FeSn, at 1.7 and 2.6 times the measured."}, "notes": ["BoltzTraP2 interpolated the bands from 902 irreducible k-points. The sums over the Fermi surface are at 300 K, without spin–orbit coupling. The plasma frequency is Drude's, unscreened. All electrons are taken to have one mean free path λ, which isn't calculated. Correlations that make electrons heavier are left out."], "values": {"plasma_frequency_eV": 2.35, "rms_fermi_velocity_1e5_m_per_s": 3.75, "resistivity_times_mean_free_path_1e-16_ohm_m2": 36.7, "lowest_plasma_frequency_eV": 2.1, "highest_plasma_frequency_eV": 2.61, "resistivity_times_mean_free_path_along_best_axis_1e-16_ohm_m2": 31.0, "resistivity_times_mean_free_path_along_worst_axis_1e-16_ohm_m2": 48.4}, "structure": {"cell": {"a": 7.25, "b": 9.078, "c": 7.433, "beta": 90.44}, "sites": [["Sr", "2m", 0.2523, 0, 0.6861], ["Sr", "2n", 0.2723, 0.5, 0.6663], ["Sr", "4o", 0.228, 0.232, 0.1699], ["Rh", "1a", 0, 0, 0], ["Ag", "1b", 0, 0.5, 0], ["Au", "2l", 0.5, 0.2432, 0.5]], "relaxed_in": "r²SCAN", "starting_structure": "a calculated one from the Alexandria database"}, "ground_state": {"method": "r²SCAN", "program": "dft", "energy_above_hull_meV_per_atom": 24, "magnetic_order": "none"}, "notes_on_the_results": {"notes": ["The plasma frequency is 2.61 eV at 5° from [10−1], 2.30 at 3° from [101] and 2.10 along b, with a root mean square of 2.35. On their own k-mesh, these sums have 0.61 states per eV and atom at the Fermi level.", "The resistivity times λ is 31.0 × 10⁻¹⁶ Ω m² at 4° from [10−1], 34.7 at 2° from [101] and 48.4 along b, with a harmonic mean of 36.7."]}, "run_times": {"this_property": ["r²SCAN single point with band energies, 7 runs (12 atoms, 96 k-points): from 16 s (bands at 52 k-points) to 60 s (bands at 902 k-points) on 16 vCPUs (AMD EPYC), summing to 3.8 min.", "BoltzTraP2, band interpolation and Boltzmann transport, 4 runs (12 atoms): from 3 s (6 bands, 52 irreducible k-points) to 6 s (9 bands, 902 irreducible k-points) on 4 vCPUs (AMD EPYC), summing to 15 s.", "Together these used 62 vCPU-minutes."]}}